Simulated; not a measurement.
{"step": "CH3CH2CHC* → CH3CHCHC* + H*", "face": "NbSi₂(10-12)", "about": "Part of a network of reactions for the thermal atomic layer deposition of NbSi2 on itself. The slab was cut from the crystal at rev-vdW-DF2's lattice (a = 4.810, c = 6.607 Å), and is 7.6 Å thick, with its lowest 52% of atoms held and Si outermost. In rev-vdW-DF2 it had the lowest surface energy, by only 1 to 3%, of 24 endings of 6 low-index faces that aren't polar, each in its smallest cell, at chemical potentials midway between those of the film's equilibria with its two neighbouring solids. In rev-vdW-DF2's tests of this slab with Cl, CO and an adatom, a finer k-mesh than the energies' moved an energy of adsorption by up to 0.006 eV (0.5%), a wider cell (where the site was the same) by 0.01 eV (1.0%), and more held layers by 0.03 eV (2.5%), where the percentages are of those energies' mean size.", "method": "Plane-wave PAW DFT in our DFT code. rev-vdW-DF2 made the structures and vibrations, from starts that learned potentials proposed, and r²SCAN+rVV10, optB88-vdW and RPBE are single points on those structures. optB88-vdW is close kin to rev-vdW-DF2, so their agreement shows little, and RPBE has no dispersion, so it binds large fragments too weakly. A star marks what is adsorbed. Each fragment is alone in its cell on a clean face, where a film that grows is crowded and rough. Energies are electronic, with no zero-point energy unless they say so. The slab is Nb27Si60, with its lowest 45 atoms held, in a cell of 1.53 nm² by 25 Å, with a dipole correction. Its k-mesh is 2×2 shifted for structures and 3×3 shifted for energies, which are extrapolated from a Gaussian smearing of 0.2 eV. Each energy had a search for lower electronic states. rev-vdW-DF2's also tested for a magnet, and the other methods have spin only where it found one. Wavenumbers are with the slab held still, so by the reduced mass the stretch of a bond to one of its atoms is too low, by up to about half where that atom is much the lighter. Reactants and products are each at their lowest found, and apart, from runs that aren't among those timed here. Atoms count as bonded within 1.22 times the sum of their covalent radii plus 0.1 Å, and hollows of different stacking aren't told apart.", "search": "The learned potential PET-MAD began 18 scans and 40 guesses with the bonds half made, and refined the lowest, which it also tried at 24 other places. Another learned potential climbed from 32 copies of the lowest tops. DFT tried 4 of the lowest paths, and a lower one may exist. Moves between sites and conformers are taken to be faster than the step. One calculator jumped between all these structures, which is the likely cause of any warning on its trajectory's energy.", "known_errors": ["Against 15 barriers of small molecules on Ru, Rh, Ir and NiAl, derived from measurements (three are those of functionals that match molecular beams, one of them RPBE), the mean absolute error was 0.41 eV (46% of the mean size) in rev-vdW-DF2, 0.50 (55%) in r²SCAN+rVV10, 0.35 (39%) in optB88-vdW and 0.16 (18%) in RPBE. On average rev-vdW-DF2 put the 7 from the gas 0.56 eV (77%) too low, the 5 splittings on the surface 0.29 eV (31%) too low and the 3 recombinations 0.28 eV (22%) too high. In rev-vdW-DF2, 29 differences between them of over 0.2 eV (0.87 on average) were 58% off, and 86% had the right sign. So rev-vdW-DF2 missed our pass mark (0.2 eV and 25%, with differences under 50% off and 85% right in sign). RPBE met it. Trends between faces are barely tested. No measured case had a halogen, a precursor or a large ligand, or was on Mo or a silicide.", "A random 162 steps were searched again on PET-MAD alone, about three times as hard and from another seed. In rev-vdW-DF2 its top was over 0.1 eV lower (about 14% of a typical barrier) in 24, and that much higher in 11. Only 10 of the lower ones were converged saddles that lead to the products, and those were at most 0.5 eV lower.", "As a test of the program alone, VASP made r²SCAN+rVV10 single points on the same structures for 1099 steps of smaller fragments without spin. Its barriers differed from our DFT code's by a mean 0.004 eV (0.6% of their mean size), and by at most 0.03."], "outcome": "The top is a saddle that was converged on DFT's forces, with a negative curvature along its mode. DFT relaxations from its two sides gave the structures before and after it. Those could stop at 0.05 eV/Å, so either may be a shelf and no true minimum.", "top_above_the_reactants_eV": {"rev-vdW-DF2": 1.02, "r²SCAN+rVV10": 1.05, "optB88-vdW": 1.06, "RPBE": 1.19, "range": "0.17 eV, 16% of their mean size (0.04 eV without RPBE)"}, "reaction_energy_eV": {"rev-vdW-DF2": -0.2, "r²SCAN+rVV10": -0.36, "optB88-vdW": -0.19, "RPBE": -0.09, "range": "0.27 eV, 129% of their mean size (0.17 eV without RPBE)", "signs": "agree"}, "rates": {"about": "By transition-state theory, at kT/h over the highest in free energy of the top and the two sides, with no tunnelling, diffusion or count of equivalent paths. Where two fragments meet, a constant is per site, and is to be multiplied by both coverages. The adsorbate's atoms vibrate harmonically on a rigid slab, with imaginary modes and those under 50 cm⁻¹ raised to that, which understates the entropy of what is loosely bound.", "°C": [200, 300, 400], "forward": {"rev-vdW-DF2_zero_point_change_to_the_top_eV": -0.17, "rev-vdW-DF2_prefactor_over_the_top_at_300_°C_per_s": "2.9e+12", "log10_rate_constant_per_s": {"rev-vdW-DF2": [3.4, 5.0, 6.2], "r²SCAN+rVV10": [3.0, 4.7, 5.9], "optB88-vdW": [2.9, 4.7, 5.9], "RPBE": [1.5, 3.5, 4.9], "range": [1.9, 1.5, 1.3], "range_without_RPBE": [0.5, 0.3, 0.3]}}, "backward": {"rev-vdW-DF2_zero_point_change_to_the_top_eV": -0.07, "rev-vdW-DF2_prefactor_over_the_top_at_300_°C_per_s": "1.5e+13", "log10_rate_constant_per_s": {"rev-vdW-DF2": [0.8, 3.1, 4.6], "r²SCAN+rVV10": [-1.1, 1.4, 3.2], "optB88-vdW": [0.5, 2.8, 4.4], "RPBE": [0.2, 2.5, 4.2], "range": [1.9, 1.7, 1.4], "range_without_RPBE": [1.9, 1.7, 1.4]}}}, "in_rev-vdW-DF2": {"apart": {"CH3CH2CHC*": "C to 2 Nb and 1 Si; C to 1 Nb", "CH3CHCHC*": "C to 1 Nb and 2 Si; C to 1 Nb and 1 Si; C to 1 Si", "H*": "H to 1 Nb and 1 Si"}, "along_the_path": {"before": {"eV_against_the_top_on_the_structures_mesh": -0.65, "parting_C4–H5_Å": 1.1, "bonded": "C to 2 Nb and 1 Si; C to 1 Nb"}, "top": {"eV_against_the_top_on_the_structures_mesh": 0.0, "parting_C4–H5_Å": 1.66, "bonded": "C to 2 Nb and 1 Si; C to 1 Nb; H to 1 Nb and 1 Si"}, "after": {"eV_against_the_top_on_the_structures_mesh": -0.23, "parting_C4–H5_Å": 2.94, "bonded": "C to 2 Nb and 1 Si; H to 1 Nb and 1 Si"}}, "at_the_top": {"bonds_to_the_slab_Å": {"C1–Si(s)": [1.82], "C1–Nb(s)": [2.16, 2.34], "C2–Nb(s)": [2.46], "H5–Si(s)": [1.76], "H5–Nb(s)": [2.0]}, "own_bonds_Å": {"C1–C2": 1.41, "C2–C4": 1.42, "C4–C7": 1.49}, "bader_charge_e": -1.67, "bader_charges_e": {"C1": -1.33, "C2": -0.11, "C4": -0.07, "C7": 0.03}, "work_function_eV": {"clean": 4.98, "with_it": 4.48}, "d_band_centre_of_the_bonded_atoms_when_clean_eV": 0.62, "largest_move_of_a_slab_atom_Å": 0.28, "wavenumbers_cm-1": "629i 86 137 162 227 274 339 375 461 518 613 624 826 907 970 1072 1091 1185 1212 1265 1285 1353 1404 1423 1453 2927 2959 2984 2995 3014", "structure_Å": "C1 0.00 0.00 0.68; C2 -1.16 0.46 1.35; H3 -1.98 -0.25 1.54; C4 -1.32 1.79 1.79; H5 -1.08 2.72 0.45; H6 -0.40 2.31 2.08; C7 -2.57 2.28 2.46; H8 -2.50 2.11 3.54; H9 -3.46 1.75 2.08; H10 -2.72 3.36 2.30; Nb(s) -1.06 1.30 -0.96; Nb(s) 0.34 -1.60 -0.73; Si(s) 1.51 0.87 0.17; Si(s) -0.14 3.85 -0.53"}}, "run_times": ["a search for a fragment's poses with the learned potential PET-MAD (97 atoms): 679 s on 16 vCPUs (AMD EPYC).", "a search for a step's saddles with the learned potential PET-MAD (97 atoms): 437 s on 16 vCPUs (AMD EPYC).", "rev-vdW-DF2 search for a saddle and its ends in our DFT code, with the learned potential PET-MAD choosing the steps, 2 runs (97 atoms): 471 to 711 s each on 16 vCPUs (AMD EPYC).", "rev-vdW-DF2 relaxation of a slab in our DFT code (87 atoms): 33 s on 16 vCPUs (AMD EPYC).", "rev-vdW-DF2 single point on a slab in our DFT code, with a search for lower electronic states, 3 runs (87 to 97 atoms): 16 to 193 s each on 16 vCPUs (AMD EPYC).", "r²SCAN+rVV10 single point on a slab in our DFT code, with a search for lower electronic states, 2 runs (87 to 97 atoms): 89 to 142 s each on 16 vCPUs (AMD EPYC).", "optB88-vdW single point on a slab in our DFT code, with a search for lower electronic states, 2 runs (87 to 97 atoms): 48 to 60 s each on 16 vCPUs (AMD EPYC).", "RPBE single point on a slab in our DFT code, with a search for lower electronic states, 2 runs (87 to 97 atoms): 24 to 37 s each on 16 vCPUs (AMD EPYC).", "searches for saddles and their ends with a learned potential, and not DFT (97 atoms): 18 s on one shared H100.", "rev-vdW-DF2 force constants of an adsorbate by finite differences in our DFT code, 2 runs (97 atoms): 373 to 568 s each on 16 vCPUs (AMD EPYC)."]}